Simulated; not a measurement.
{"formula": "ScZr11", "space_group": "P6/mmm", "property": "optical response and colour of a metal", "method": {"name": "r²SCAN", "program": "dft", "known_error": "In our tests on 21 metals, its reflectance near 633 nm missed the measured one by 4 percentage points in the median, but by 19 to 28 in copper, TiN and AuAl₂, and in an earlier test by 38 in VN."}, "notes": ["The spectrum is that of independent particles, without local fields or spin–orbit coupling. The free electrons' damping isn't calculated, but taken as 0.1 eV. The transitions between bands are smeared by 0.1 eV, and their lifetimes, which would smooth peaks and dips, are left out.", "A reflectance is a flat surface's at normal incidence, and the colour is that of its mirror reflection in daylight. They and ε are means over polarisations. The film is free-standing and has that mean ε, and the sunlight is AM1.5G. The sphere is far smaller than the wavelength, and a value for a range is a mean over photon energy.", "The lowest plasmon is taken as the first energy at which ε₁ rises through zero with an ε₂ under 2, or under 5 if that zero is sharp. The strongest peak of energy loss can lie far higher."], "values": {"unscreened_plasma_energy_of_free_electrons_eV": 2.43, "least_unscreened_plasma_energy_over_polarisations_eV": 2.3, "polarisation_of_plasmon_and_onset": "along c", "lowest_plasmon_eV": 7.94, "interband_onset_eV": null, "reflectance_percent": {"450 nm": 58, "550 nm": 59, "633 nm": 60, "650 nm": 60}, "permittivity_at_633_nm": {"ε1": -2.9, "ε2": 25}, "interband_ε2": {"0.5 eV": 111, "0.75 eV": 69, "1 eV": 50, "1.25 eV": 36, "1.5 eV": 27, "2 eV": 24, "3 eV": 16, "5 eV": 8.7}, "plasmonic_quality_−ε1/ε2_at_633_nm": 0.11, "colour_CIELAB": {"L*": 81, "a*": 1, "b*": 1, "C*": 1}, "sunlight_absorbed_by_an_opaque_piece_percent": 37, "daylight_through_a_10_nm_film_percent": 19, "width_of_hyperbolic_range_eV": 0.0, "absorption_of_a_small_sphere_in_water_um2_per_um3": {"400 to 700 nm": 13, "700 to 1350 nm": 4.4}, "mean_interband_ε2_from_800_to_2500_nm": 54}, "structure": {"cell": {"a": 10.136, "c": 3.154}, "sites": [["Sc", "1a", 0, 0, 0], ["Zr", "2c", "1/3", "2/3", 0], ["Zr", "3f", 0.5, 0, 0], ["Zr", "6m", 0.1723, 0.3446, 0.5]], "relaxed_in": "r²SCAN", "starting_structure": "a calculated one from the Alexandria database"}, "ground_state": {"method": "r²SCAN", "program": "dft", "energy_above_hull_meV_per_atom": 60, "magnetic_order": "none"}, "notes_on_the_results": {"notes": ["The free electrons' plasma energy is 2.43 eV (2.3 across c and 2.7 along c). The plasmon is given for light polarised along c, where the crystal conducts best. That polarisation's ε₁ first rises through zero at 1.34 eV, but with an ε₂ of 22 that is too damped to count as a plasmon. The lowest zero that is sharp, or has little loss, is the plasmon at 7.94 eV. By axis, the lowest plasmons are: none under 8 eV across c and 7.94 eV (a zero at 1.34 eV is too damped) along c.", "For light polarised along c, the ε₂ of the transitions between bands is already over 1 at 0.3 eV, the lowest energy that is looked at, so no onset is given. A clear window, in which it stays under 1 just above the plasmon, is looked for only where the plasmon lies under 5 eV.", "At 633 nm, by axis, ε is −6.0 + 25i across c and 3.5 + 25i along c. Depending on the polarisation, it reflects 62% across c and 55% along c, a contrast of 7 points.", "The absorption of a small sphere of it in water has no strong, clear peak between 0.5 and 5 eV, but rises to 61 μm² per μm³ by 5 eV. The sphere's plasmon needs ε₁ near −3.5 and a small ε₂.", "From 1.35 eV to 2.19 eV, ε₁ is negative for one polarisation and positive for another. But to count as hyperbolic it has to be larger in size than ε₂ in both, and no such range is 0.05 eV wide. Within that stretch it comes nearest at 1.64 eV, where ε is −8.7 + 25i across c and 7.0 + 22i along c."]}, "run_times": {"this_property": ["r²SCAN single point with independent-particle optics (12 atoms, 350 k-points, 214 bands, k·p interpolation between the k-points): 2.7 min on 4 vCPUs (AMD EPYC)."]}}